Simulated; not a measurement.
{"formula": "Ba2ZnF6", "space_group": "I4/mmm", "property": "point defect", "of": {"defect": "interstitial H"}, "method": {"name": "r²SCAN supercell at one k-point, searched from several starting structures in PBEsol, relaxed in VASP, given its energies by single points in our DFT code, corrected for its size, and set against HSE06's band edges", "program": "VASP 6.6.1 for the supercells' structures, with our DFT code for their energies, our DFT code for the band edges and the permittivity, and pydefect 0.10.1 for the correction", "known_error": "Hydrogen's levels were 0.07 eV from measured ones on average in eight semiconductors, though in wide gaps it came out deep where a shallow state is also seen; formation energies were 0.5 eV off for Schottky and Frenkel pairs, nearly all in halides, and a like calculation of neutral oxygen vacancies was 0.8 eV off. All those tests but the oxygen vacancies' had VASP's energies for the supercells, and not our DFT code's. The cells weren't relaxed again in our DFT code, which would usually change the energies only slightly."}, "notes": ["Charges from +1 to −1 were calculated, in a supercell of 81 atoms whose images lie 11.8 Å apart. There, at one mean-value k-point, away from Γ, VASP relaxed twelve defect structures with PBEsol, and then, with r²SCAN, the best at each charge that the defect held. A relaxation stops, often at its first step in the second functional, once it is predicted to gain under 4 meV more in the first or 8 meV in the second, and that gain is counted. One that runs out of steps may have up to 50 meV left. The size correction (after Kumagai and Oba) uses a static permittivity of 14.6 to 15.9 by axis.", "Only its likeliest places were calculated, so a lower one may have been missed. Only the nearest neighbours are listed, so longer bonds may be left out. HSE06 often makes so wide a gap too narrow, by a few tenths of an eV or, in the widest, by over 2 eV, so levels may lie further from one edge or both than is given, and one just inside the true gap may be missed. The edges' error also passes into the formation energies of charged states, and of those with a shallow or localised carrier.", "The remaining notes are on the crystal's structure and ground state.", "The gap of a halide in r²SCAN is typically 25 to 35% too narrow, by our tests."], "caution": "Some of these results are doubtful; see the notes after them.", "structure": {"cell": {"a": 4.122, "c": 15.965}, "sites": [["Ba", "4e", 0, 0, 0.3496], ["Zn", "2a", 0, 0, 0], ["F", "4c", 0, 0.5, 0], ["F", "4d", 0, 0.5, 0.25], ["F", "4e", 0, 0, 0.1212]], "relaxed_in": "r²SCAN", "starting_structure": "a calculated one from the Materials Project"}, "values": {"host_band_gap_eV": 7.33, "stable_charges": [1, -1], "transition_levels": [{"charges": "+1/-1", "above_valence_band_eV": 4.54, "below_conduction_band_eV": 2.79}], "formation_energy_with_fermi_level_at_valence_band_top_eV": {"+1": -2.62, "-1": 6.46}, "formation_energy_with_fermi_level_in_mid_gap_eV": 1.05, "growth_for_these_energies": {"favours_the_defect": "most", "chemical_potentials_from_elements_at_0_K_eV": {"H": -0.71}, "in_equilibrium_with": ["H₂ gas at 1000 K and 1 bar"]}}, "ground_state": {"method": "r²SCAN", "program": "our DFT code", "energy_above_hull_meV_per_atom": 4, "magnetic_order": "none"}, "notes_on_the_results": {"notes": ["Aligned by the mean electrostatic potential, HSE06's valence-band top lies 1.30 eV below r²SCAN's, and its conduction-band bottom 0.38 eV above r²SCAN's, whose gap is 5.65 eV with the supercell's settings. Unless it is said below, a deep level stays put while those edges move, so its depth changes by that edge's shift.", "The formation energies and levels are from single points in our DFT code with r²SCAN, at the same k-point, on the structures that VASP relaxed: the perfect cell's and the defect's at charges of +1, 0 and −1. The elements' energies are our DFT code's too, as the chemical potentials are. The structures, the spins and the orbitals that decide which states count are VASP's. So are r²SCAN's own gap and band edges above.", "The level (+1/−1) takes more than one electron at once (negative U), and there the charge 0 lies 1.43 eV higher.", "At a charge of +1, it has 2 F at 1.10 to 1.19 Å. At a charge of −1, it has 1 Zn at 1.63 Å, and one F atom has moved 1.1 Å away from it.", "At a charge of −1 at least one starting structure didn't settle, or rearranged the whole cell, and is left out.", "With the Fermi level at the valence-band top, the formation energy is 3.36 eV at a charge of 0. By these runs that charge is never stable.", "H₂ is taken as no richer than at 1000 K and 1 bar, and all else is at 0 K. Steam and hydrogen's other gaseous compounds are counted only as solids at 0 K, so in a crystal that hydrogen reduces easily the true formation energy is higher. With the Fermi level less than 2.62 eV above the valence-band top, or less than 0.87 eV below the conduction-band bottom, its energy is below zero, so it would form until it had pushed the Fermi level back.", "Another form of this crystal is 5 meV per atom lower, so this one may be unstable to a distortion that this supercell can't hold."]}, "run_times": {"this_property": ["Our DFT code, r²SCAN single point, 5 runs: from 5 s (9 atoms, 64 k-points) to 2.5 min (82 atoms, 1 k-point, spin-polarised) on 4 vCPUs, summing to 7.0 min.", "Our DFT code, HSE06 single point with band energies (9 atoms, 75 k-points, bands at 1 k-point): 26 s on 16 vCPUs (AMD EPYC).", "Our DFT code, r²SCAN single point with band energies (9 atoms, 147 k-points, bands at 4 k-points): 6 s on 4 vCPUs (AMD EPYC).", "Our DFT code, r²SCAN DFPT Γ-point phonons, permittivity and Born charges with their ground state (9 atoms, 64 k-points, further k-points of its own for the field's response): 30 s on 4 vCPUs (AMD EPYC).", "pydefect, finite-size charge corrections, 12 runs: 2 to 3 s each on 4 vCPUs (AMD EPYC), summing to 33 s.", "Its runs, timed or not, include those on the perfect crystal, and any on an element, but not those behind its hull of competing phases."]}}